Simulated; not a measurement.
{"formula": "DyRhZn", "space_group": "Pnma", "property": "orbital make-up of the electronic states", "method": {"name": "r²SCAN, with Löwdin's projections of the states", "program": "our DFT code", "known_error": "In our tests on 61 crystals, our DFT code and VASP agreed within 0.05 eV on a centre and 1 point on a share nine times in ten, but another choice of orbitals often changes a share by 10 to 60% of itself, and typically moves a centre by 0.1 eV, or by 0.3 for an early metal's d and 0.7 for a metal's p."}, "notes": ["Our DFT code projects the states on free atoms' orbitals, made orthogonal by Löwdin's method, and our own script averages over energy, so counts and shares are approximate.", "A shell's centre is the mean energy of the middle 80% of its filled states, over all its element's atoms, and its marks are the means around their 10% and 90% points. Its count includes its share of the bonds, so a formally empty shell has one too.", "In our tests against measurement (in arXiv:1505.05245 and arXiv:2007.11150), r²SCAN put the d states of Zn and Cd 1.6 to 3.2 eV too high.", "Energies are from the Fermi level, and states are counted down to −12 eV, or −17 for Dy 5d and Zn 3d. A shell may have gaps between its marks, so its centre is a mean and needn't be a level. Weight in a distant band can pull a mark far out, and the centre too.", "Densities of states are of both spins, and are converged to about 5%, except beside narrow peaks and in dips. Those at the Fermi level are averaged over about 0.1 eV, so beside a steep edge they take in its tail.", "The rest of the states lies in shells that aren't named, such as most elements' outer s, or in no orbital, as between the atoms. Most metals' empty p shells aren't projected on, so their neighbours' counts and shares take in part of that weight.", "The d shell of Dy is wide enough to take in part of the neighbours' states, so its weight in the filled states and at the Fermi level can be too high.", "The remaining notes are on the crystal's structure and ground state.", "Dy is calculated as trivalent, with its 4f electrons held in the core, so their moment and levels are left out. Its PAW file is pslibrary's, regenerated with an added f projector that was set by agreement with VASP."], "values": {"filled_shells": {"Dy 5d": {"electrons_per_atom": 2.2, "centre_eV": -2.54, "lower_mark_eV": -5.2, "upper_mark_eV": -0.5}, "Rh 4d": {"electrons_per_atom": 8.6, "centre_eV": -2.41, "lower_mark_eV": -3.8, "upper_mark_eV": -1.4}, "Zn 3d": {"electrons_per_atom": 9.9, "centre_eV": -7.28, "lower_mark_eV": -7.5, "upper_mark_eV": -7.1}}, "states_at_the_fermi_level_per_eV_per_atom": 0.44, "mean_states_per_eV_per_atom_in_ranges_from_the_fermi_level": {"−1.5 to 0 eV": 0.44, "−0.3 to 0 eV": 0.43, "0 to 0.3 eV": 0.48, "0 to 1.5 eV": 0.54}, "shares_at_the_fermi_level_percent": {"Dy 5d": 41, "Rh 4d": 22, "Zn 3d": 1, "the rest": 37}, "states_at_the_fermi_level_per_eV_per_atom_of_its_element": {"Dy 5d": 0.54, "Rh 4d": 0.29, "Zn 3d": 0.008}}, "structure": {"cell": {"a": 6.906, "b": 3.984, "c": 8.044}, "sites": [["Dy", "4c", 0.04, 0.25, 0.1844], ["Rh", "4c", 0.2549, 0.25, 0.8771], ["Zn", "4c", 0.1348, 0.25, 0.5634]], "relaxed_in": "r²SCAN", "starting_structure": "a calculated one from the Materials Project"}, "ground_state": {"method": "r²SCAN", "program": "our DFT code", "energy_above_hull_meV_per_atom": 0, "magnetic_order_without_4f_moments": "none"}, "notes_on_the_results": {"notes": ["Within 1.5 eV of the Fermi level the density of states, per eV and atom and averaged over about 0.1 eV, is highest (0.84) at the upper end of that range. Within 1.5 eV of the Fermi level it is lowest (0.28) at −0.75 eV."]}, "run_times": {"this_property": ["Our DFT code, r²SCAN single point with density of states (12 atoms, 225 k-points, 1,360-point k-mesh for the density of states): 46 s on 16 vCPUs (AMD EPYC)."]}}